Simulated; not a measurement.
{"title": "Co-reactant's ligand exchange, on amorphous InGaZnO₄ with 6.9 OH per nm²: first WF₆ binds at O–H and loses F as HF; and in this step H₂O replaces the grafted group's F with OH, releasing HF", "sort": "co-reactant's ligand exchange", "process": "Steps of this sort occur in a co-reactant's half-cycle of atomic layer deposition. These molecules and this surface are one of many combinations that were calculated for comparison, and need not be a working process.", "equation": "O–WF₅* + H₂O → O–WF₄(OH)* + HF", "notation": "A star marks what is bound to the surface. The atoms before a grafted atom count the surface's hydrogens that its ligands have taken, and it may be bonded to more.", "surface": "amorphous InGaZnO₄ with 6.9 OH per nm², carrying the product of O–H* + WF₆ → O–WF₅* + HF. Its W atom is bonded to one O and one OH of the face's own", "molecules": ["WF₆, tungsten hexafluoride", "H₂O, water", "HF, hydrogen fluoride"], "series": [{"series": "on several surfaces: first WF₆ binds at X–H and loses F as HF; and in this step H₂O replaces the grafted group's F with OH, releasing HF", "what_changes": "the surface", "here": "amorphous InGaZnO₄ with 6.9 OH per nm²"}, {"series": "on amorphous InGaZnO₄ with 6.9 OH per nm²: first MF₆ binds at O–H and loses F as HF; and in this step H₂O replaces the grafted group's F with OH, releasing HF", "what_changes": "the central atom M", "here": "W"}], "method": {"slab": "The slab was cut from a glass that the learned potential PET-MAD-S 1.6 quenched from the melt, and that r²SCAN+rVV10 relaxed to zero stress. Its lower part is held, and carries three split water molecules. That potential placed the water, and annealed the slab, and r²SCAN+rVV10 then chose among several forms. This is one patch of 1.2 nm² of one glass, whose sites differ from each other and from other patches'. For this record DFT relaxed all but the 49 held atoms of the slab's 110 (Ga₁₂In₁₂WZn₁₂H₁₃O₅₅F₅), in a periodic cell of 10.83 by 10.76 Å at 88° (1.16 nm²) that is 27.5 Å high.", "dft": "Plane-wave PAW DFT in our DFT code, with a cutoff of 570 eV (around which the plane waves fade out), the Γ point alone, Gaussian smearing of 0.01 eV and a dipole correction. Each gas is one molecule in a box, at the same cutoff. Structures were converged on r²SCAN+rVV10's own forces, to 0.03 eV/Å unless a doubt says otherwise, by our optimiser, in which a learned potential only chooses the next point. Each energy is then a single point with a search for lower electronic states, magnetic ones included. The values in HSE06-D3(BJ), rev-vdW-DF2, RPBE and ωB97M-V are such single points on r²SCAN+rVV10's structures, and not those methods' own minima or saddles. RPBE has no dispersion term, so can put a state that dispersion binds, as it does a large adsorbed molecule, far too high.", "search": "Paths were searched with the potential PET-MAD (PET-MAD-S 1.6, learned from r²SCAN without spin), with D3(BJ) added. From 13 choices of reacting atoms it relaxed 219 poses with the bonds half made, tried to climb from 33 of them to saddles, and drove the bonds from 20 other starts, and found 32 paths, repeats included. The choices were of these sorts: at the grafted W, with the molecule's hydrogen going straight to the F; at the grafted W, with the molecule's proton passed on by an OH bonded to one Ga and one In; at the grafted W, with the molecule's proton passed on by an OH bonded to one Ga and one W; at the grafted W, with the molecule's proton passed on by an OH bonded to two Zn. A second learned potential made 181 further searches for saddles and relaxed 200 poses of the adsorbed gas. 5 of the lowest paths were then tried in DFT. The record gives one that runs downhill from the gas if there is one, and otherwise the lowest, preferring those without side reactions. Each saddle has a negative curvature in DFT, and was followed down on both sides. A lower path, or another reaction altogether, may exist. Any barrier between the gas and the path's start wasn't searched for in DFT.", "zero_point_terms": "They are harmonic, from the vibrations of 11 atoms at and around the reacting bonds, with all the others held. Each is for r²SCAN+rVV10's own states, and needn't suit a method whose value is between others.", "warnings": "The optimiser's points go through the program's interface for dynamics, which can warn of a trajectory's energy whenever the search jumps to an unrelated structure. A real change of electronic state at a given structure shows against its single point, and is then listed as a doubt."}, "known_errors": ["This sort of step missed our check against measurements. Against 4 measured apparent activation energies, of silanes with silica's OH and of water with Al–CH₃, with zero-point terms added, r²SCAN+rVV10 was off by 0.27 eV on average (31% of their mean size), and too low in 2. On the same structures the error was 0.26 eV (30%) in HSE06-D3(BJ), 0.28 eV (33%) in rev-vdW-DF2, 0.48 eV (56%) in RPBE. Of 5 differences over 0.3 eV between those cases, r²SCAN+rVV10 had the right sign in 3, and was off by 0.45 eV (55%) on average. One reference was measured in supercritical CO₂, and one is our slope through two measured rates. No barrier of a metal precursor, or on a nitride, was checked. As a rough test of energies, one molecule's ligand exchanges in r²SCAN+rVV10 released this share of a whole cycle's measured heat, which includes the film's condensation: 72% for Al₂O₃.", "In 97 random steps of this kind, searched with one potential, a second search with twice the tries found a path more than 0.1 eV lower, or one with no barrier, in 16, where barriers averaged 0.9 eV. Three slower ones hadn't ended, and neither search can find a mechanism that wasn't among its routes.", "On our structures, mostly of non-metals, VASP's single points repeated 133 of r²SCAN+rVV10's barriers to 0.008 eV on average (1% of their mean size), and 159 reaction energies to 0.012 eV (1%). A finer k-mesh moved such values by under 0.01 eV on average (under 1%), and by 0.17 eV at most.", "Energies are electronic ones, extrapolated to no smearing, with no zero-point, thermal or entropy terms and no spin–orbit coupling. They hold for this slab and coverage, and the slab's size wasn't varied for this case."], "reacting_bonds": {"site_and_mechanism": "at the grafted W, with the molecule's hydrogen going straight to the F", "bonds_to_form": ["H112–F109", "W105–O111"], "bonds_to_break": ["O111–H112"], "bonds_free_to_break_or_stay": ["Ga81–F109", "W105–F109"]}, "outcome": "Two saddles were found on the path.", "values": [{"quantity": "barrier", "definition": "The energy of saddle 1 less that of the adsorbed complex. It's the path's largest rise from a minimum to a later saddle. The path itself starts 0.24 eV above the latter, and no barrier between those two was calculated.", "eV": {"r²SCAN+rVV10": 1.13, "HSE06-D3(BJ)": 1.1, "rev-vdW-DF2": 1.03, "RPBE": 0.71, "ωB97M-V": 1.2}, "agreement": "The slab's 4 methods with dispersion span 0.17 eV, or 15% of r²SCAN+rVV10's value.", "zero_point_term_to_add_eV": {"r²SCAN+rVV10": 0.01}}, {"quantity": "saddle's energy from the gas", "definition": "The energy of saddle 1 less that of the reactants apart. It's negative where the saddle lies below the gas's level.", "eV": {"r²SCAN+rVV10": 0.13, "HSE06-D3(BJ)": 0.28, "rev-vdW-DF2": 0.2, "RPBE": 0.59, "ωB97M-V": 0.27}, "agreement": "The slab's 4 methods with dispersion agree on the sign, and span 0.15 eV, or 115% of r²SCAN+rVV10's value. RPBE, without dispersion, has the same sign as r²SCAN+rVV10.", "zero_point_term_to_add_eV": {"r²SCAN+rVV10": 0.11}}, {"quantity": "reverse barrier", "definition": "The energy of saddle 1 less that of the path's end. It's the largest such rise on the way back from the path's end.", "eV": {"r²SCAN+rVV10": 0.6, "HSE06-D3(BJ)": 0.7, "rev-vdW-DF2": 0.6, "RPBE": 0.52, "ωB97M-V": 0.74}, "agreement": "The slab's 4 methods with dispersion span 0.14 eV, or 23% of r²SCAN+rVV10's value.", "zero_point_term_to_add_eV": {"r²SCAN+rVV10": 0.03}}, {"quantity": "adsorption energy", "definition": "The energy of the adsorbed complex less that of the reactants apart. It's negative where the gas binds, before it reacts. Only places near the reacting sites were searched.", "eV": {"r²SCAN+rVV10": -1.0, "HSE06-D3(BJ)": -0.82, "rev-vdW-DF2": -0.83, "RPBE": -0.12, "ωB97M-V": -0.93}, "agreement": "The slab's 4 methods with dispersion agree on the sign, and span 0.18 eV, or 18% of r²SCAN+rVV10's value. RPBE, without dispersion, has the same sign as r²SCAN+rVV10.", "zero_point_term_to_add_eV": {"r²SCAN+rVV10": 0.1}}, {"quantity": "reaction energy", "definition": "The energy of the products apart less that of the reactants apart. It's negative where the step releases energy. The surface after was relaxed from this path's end, and may not be in its lowest form.", "eV": {"r²SCAN+rVV10": 0.01, "HSE06-D3(BJ)": -0.05, "rev-vdW-DF2": -0.01, "RPBE": 0.1, "ωB97M-V": -0.03}, "agreement": "The slab's 4 methods with dispersion lie on both sides of zero, and span 0.06 eV.", "zero_point_term_to_add_eV": {"r²SCAN+rVV10": 0.01}}, {"quantity": "reaction energy before anything leaves", "definition": "The energy of the path's end less that of the reactants apart.", "eV": {"r²SCAN+rVV10": -0.47, "HSE06-D3(BJ)": -0.42, "rev-vdW-DF2": -0.4, "RPBE": 0.08, "ωB97M-V": -0.47}, "agreement": "The slab's 4 methods with dispersion agree on the sign, and span 0.07 eV, or 15% of r²SCAN+rVV10's value. RPBE, without dispersion, has the opposite sign to r²SCAN+rVV10.", "zero_point_term_to_add_eV": {"r²SCAN+rVV10": 0.09}}, {"quantity": "desorption energy of what leaves", "definition": "The energy of the products apart less that of the path's end. It includes the surface's relaxation afterwards, and no barrier to it was searched for.", "eV": {"r²SCAN+rVV10": 0.49, "HSE06-D3(BJ)": 0.36, "rev-vdW-DF2": 0.38, "RPBE": 0.02, "ωB97M-V": 0.45}, "agreement": "The slab's 4 methods with dispersion agree on the sign, and span 0.13 eV, or 27% of r²SCAN+rVV10's value.", "zero_point_term_to_add_eV": {"r²SCAN+rVV10": -0.08}}], "notes": ["A separate search over sites and conformers found no product of this equation alone that lies more than 0.05 eV below this path's.", "No rate is given, since the barrier or the vibrations that were calculated don't support one."], "states": {"about": "All of these are r²SCAN+rVV10's, unless a key names another method. An atom's number is its place in the cell, and a bonded neighbour is any atom within about 1.3 times the sum of the covalent radii, which at a saddle can be a mere contact. Energies count from the surface before the step, with any arriving gas far away. An imaginary wavenumber is from DFT's curvature along a direction that the optimiser's model gave, so its size is a lower limit. Stiff vibrations are the harmonic ones above 1300 cm⁻¹, of the atoms around the reacting bonds alone. A slab's gap and edges are those of the whole thin slab at its k-points, surface states and underside included, so they aren't the material's own. Where a molecule has no bound empty level, its LUMO is a state of its box. The dipole is the whole cell's, and is positive where its positive end is on top.", "in_order": [{"state": "the surface before the step", "is": "a minimum", "lengths_Å": {"Ga81–F109": 1.94, "W105–F109": 2.11}, "stiff_vibrations_per_cm": [3679], "bonded_neighbours_Å": {"Ga81": "O79 1.84, O67 1.86, O69 1.90, O66 1.96, F109 1.94", "W105": "O97 1.79, O66 2.05, F107 1.85, F108 1.89, F106 1.91, F110 1.93, F109 2.11", "F109": "Ga81 1.94, W105 2.11"}, "bader_charges_e": {"Ga81": 2.02, "W105": 3.37, "F109": -0.71}, "gap_eV": {"r²SCAN+rVV10": 1.86, "HSE06-D3(BJ)": 3.01}, "band_edges_from_the_vacuum_eV": {"r²SCAN+rVV10": {"highest_filled": -6.5, "lowest_empty": -4.64}, "HSE06-D3(BJ)": {"highest_filled": -7.33, "lowest_empty": -4.33}}, "dipole_e_Å": -0.77}, {"state": "the arriving gas", "is": "a molecule of H₂O", "lengths_Å": {"O111–H112": 0.96}, "stiff_vibrations_per_cm": [1642, 3810, 3912], "bonded_neighbours_Å": {"O111": "H112 0.96, H113 0.96", "H112": "O111 0.96"}, "bader_charges_e": {"O111": -1.14, "H112": 0.57}, "homo_lumo_gap_eV": {"r²SCAN+rVV10": 7.22, "HSE06-D3(BJ)": 7.97}}, {"state": "the adsorbed complex", "is": "a minimum off the path, the lowest that was found with the gas whole, which may lie at another site", "energy_eV": -1.0, "lengths_Å": {"O111–H112": 0.96, "O111–Ga83": 2.28, "H113–O54": 1.62}, "stiff_vibrations_per_cm": [1635, 2853, 3689, 3791], "bonded_neighbours_Å": {"O54": "Ga65 1.87, Ga51 1.96, In59 2.20", "Ga83": "O71 1.82, O78 1.84, O67 1.88, O97 1.94, O111 2.28", "O111": "H112 0.96, H113 1.01, Ga83 2.28", "H112": "O111 0.96", "H113": "O111 1.01"}, "bader_charges_e": {"O54": -1.32, "Ga83": 1.99, "O111": -1.25, "H112": 0.61, "H113": 0.64, "sum over the atoms from the gas": 0.0}, "gap_eV": {"r²SCAN+rVV10": 1.87, "HSE06-D3(BJ)": 3.02}, "dipole_e_Å": -0.77, "other_bonds_since_the_reactants": "Ga83–O111 formed"}, {"state": "the path's start", "is": "a minimum", "energy_eV": -0.76, "lengths_Å": {"H112–F109": 3.0, "W105–O111": 4.2, "O111–H112": 0.96, "Ga81–F109": 1.95, "W105–F109": 2.11}, "other_bonds_since_the_reactants": "Ga70–O111 formed"}, {"state": "saddle 1", "is": "a saddle", "energy_eV": 0.13, "lengths_Å": {"H112–F109": 1.64, "W105–O111": 2.34, "O111–H112": 0.98, "Ga81–F109": 1.85, "W105–F109": 2.78}, "angles_deg": {"O111–H112–F109": 133, "Ga81–F109–H112": 111, "W105–F109–H112": 68, "H112–O111–W105": 98, "F109–W105–O111": 56}, "imaginary_wavenumber_per_cm": 55, "stiff_vibrations_per_cm": [1585, 3422, 3623, 3803], "bonded_neighbours_Å": {"Ga81": "O79 1.85, O67 1.85, O69 1.90, O66 2.07, F109 1.85", "W105": "O97 1.79, O66 2.00, O111 2.34, F107 1.87, F108 1.90, F110 1.93, F106 1.95", "F109": "Ga81 1.85", "O111": "H113 0.96, H112 0.98, W105 2.34", "H112": "O111 0.98"}, "bader_charges_e": {"Ga81": 2.02, "W105": 3.33, "F109": -0.77, "O111": -1.15, "H112": 0.65}, "gap_eV": {"r²SCAN+rVV10": 1.8, "HSE06-D3(BJ)": 2.95}, "dipole_e_Å": -0.35}, {"state": "intermediate 1", "is": "a minimum", "energy_eV": -0.21, "lengths_Å": {"H112–F109": 1.28, "W105–O111": 2.09, "O111–H112": 1.07, "Ga81–F109": 1.89, "W105–F109": 3.87}}, {"state": "saddle 2", "is": "a saddle", "energy_eV": -0.13, "lengths_Å": {"H112–F109": 1.03, "W105–O111": 2.05, "O111–H112": 1.34, "Ga81–F109": 2.16, "W105–F109": 3.85}, "angles_deg": {"O111–H112–F109": 157, "Ga81–F109–H112": 85, "W105–F109–H112": 32, "H112–O111–W105": 124, "F109–W105–O111": 31}, "imaginary_wavenumber_per_cm": 58, "stiff_vibrations_per_cm": [1327, 2126, 3677, 3798], "bonded_neighbours_Å": {"Ga81": "O79 1.84, O67 1.87, O69 1.88, O66 1.93, F109 2.16", "W105": "O97 1.79, O111 2.05, O66 2.10, F107 1.90, F108 1.90, F106 1.91, F110 1.94", "F109": "H112 1.03, Ga81 2.16", "O111": "H113 0.96, W105 2.05", "H112": "F109 1.03"}, "bader_charges_e": {"Ga81": 2.0, "W105": 3.34, "F109": -0.77, "O111": -1.19, "H112": 0.71}, "gap_eV": {"r²SCAN+rVV10": 1.83, "HSE06-D3(BJ)": 2.98}, "dipole_e_Å": -0.5}, {"state": "the path's end", "is": "a minimum", "energy_eV": -0.47, "lengths_Å": {"H112–F109": 0.94, "W105–O111": 2.15, "O111–H112": 1.82, "Ga81–F109": 3.13, "W105–F109": 4.05}, "stiff_vibrations_per_cm": [3609, 3672, 3801], "bonded_neighbours_Å": {"Ga81": "O79 1.83, O67 1.85, O69 1.91, O111 1.96, O66 2.00", "W105": "O97 1.79, O66 2.04, O111 2.15, F107 1.89, F108 1.89, F110 1.92, F106 1.92", "F109": "H112 0.94", "O111": "H113 0.96, Ga81 1.96, W105 2.15", "H112": "F109 0.94"}, "bader_charges_e": {"Ga81": 1.99, "W105": 3.34, "F109": -0.77, "O111": -1.21, "H112": 0.74}, "gap_eV": {"r²SCAN+rVV10": 1.86, "HSE06-D3(BJ)": 3.01}, "dipole_e_Å": -0.5, "other_bonds_since_the_reactants": "Ga81–O111 formed"}, {"state": "the surface after the step", "is": "a minimum", "lengths_Å": {"W105–O111": 2.1}, "stiff_vibrations_per_cm": [3693, 3831], "bonded_neighbours_Å": {"Ga81": "O79 1.84, O67 1.86, O69 1.92, O111 1.93, O66 2.00", "W105": "O97 1.80, O66 2.04, O111 2.10, F107 1.89, F108 1.90, F106 1.92, F110 1.93", "O111": "H113 0.96, Ga81 1.93, W105 2.10"}, "bader_charges_e": {"Ga81": 2.0, "W105": 3.34, "O111": -1.2}, "gap_eV": {"r²SCAN+rVV10": 1.85, "HSE06-D3(BJ)": 3.0}, "band_edges_from_the_vacuum_eV": {"r²SCAN+rVV10": {"highest_filled": -6.14, "lowest_empty": -4.29}, "HSE06-D3(BJ)": {"highest_filled": -6.96, "lowest_empty": -3.97}}, "dipole_e_Å": -0.55, "other_bonds_since_the_reactants": "Ga81–O111 formed"}, {"state": "the leaving gas", "is": "a molecule of HF", "lengths_Å": {"H112–F109": 0.92}, "stiff_vibrations_per_cm": [4094], "bonded_neighbours_Å": {"F109": "H112 0.92", "H112": "F109 0.92"}, "bader_charges_e": {"F109": -0.72, "H112": 0.72}, "homo_lumo_gap_eV": {"r²SCAN+rVV10": 9.74, "HSE06-D3(BJ)": 10.74}}]}, "structures": {"about": "Positions in Å of the reacting groups and the atoms that hold them, with the vacuum along +z. The slab is periodic in its plane, so two bonded atoms may be printed a cell apart. The minima and saddles are r²SCAN+rVV10's.", "the path's start": "O66 6.65 5.95 16.04; O67 8.49 8.03 15.40; O69 10.32 6.67 16.89; Ga70 8.42 3.34 15.14; O79 9.22 5.00 15.30; Ga81 8.54 6.41 16.28; O97 6.07 8.43 16.97; W105 5.57 6.81 17.55; F106 5.39 4.94 18.03; F107 5.82 7.07 19.37; F108 3.88 7.43 18.12; F109 7.62 6.53 17.99; F110 4.34 6.37 16.15; O111 7.96 3.36 17.28; H112 8.64 3.71 17.86; H113 7.12 3.79 17.52", "saddle 1": "O66 6.58 5.83 16.39; O67 8.41 7.89 15.48; O69 10.42 6.69 16.90; Ga70 8.40 3.35 15.01; O79 9.15 4.87 15.68; Ga81 8.57 6.39 16.55; O97 6.06 8.36 17.07; W105 5.33 6.82 17.60; F106 4.14 5.31 17.94; F107 5.51 7.26 19.41; F108 3.71 7.75 17.92; F109 8.02 6.82 18.27; F110 4.41 6.68 15.91; O111 6.40 5.08 18.73; H112 7.23 5.57 18.96; H113 5.89 4.98 19.54", "saddle 2": "O66 6.62 5.99 16.50; O67 8.39 7.95 15.61; O69 10.30 6.66 16.93; Ga70 8.41 3.36 14.96; O79 9.17 4.98 15.32; Ga81 8.52 6.28 16.45; O97 5.93 8.58 17.04; W105 5.32 7.05 17.75; F106 4.78 5.30 18.28; F107 5.24 7.68 19.54; F108 3.54 7.68 18.00; F109 8.46 4.84 18.06; F110 4.39 6.60 16.11; O111 7.13 6.66 18.65; H112 7.81 5.52 18.50; H113 7.10 7.02 19.54", "the path's end": "O66 6.55 5.91 16.03; O67 8.43 7.96 15.40; O69 10.27 6.66 16.92; Ga70 8.40 3.34 15.04; O79 9.19 4.95 15.38; Ga81 8.48 6.36 16.32; O97 6.10 8.41 16.99; W105 5.50 6.81 17.53; F106 5.04 5.01 18.03; F107 5.78 7.13 19.37; F108 3.84 7.51 18.11; F109 7.92 3.57 17.62; F110 4.29 6.52 16.07; O111 7.50 6.21 18.02; H112 7.55 4.39 17.90; H113 7.80 6.58 18.85"}, "run_times": ["search for the lowest product with the learned potential PET-MAD and D3(BJ), 2 runs (112 to 113 atoms): 644 to 835 s each on 16 vCPUs (AMD EPYC).", "first guesses at the step's saddles with the learned potential PET-MAD and D3(BJ), 2 runs (112 to 113 atoms): 347 to 493 s each on 16 vCPUs (AMD EPYC, Intel Xeon).", "relaxations with a learned potential, and not DFT, 3 runs (110 to 113 atoms): 28 to 50 s each on one shared H100.", "checks of the proposed structures with the learned potential PET-MAD and D3(BJ), 3 runs (112 to 113 atoms): 32 to 551 s each on 8 vCPUs (AMD EPYC, Intel Xeon).", "r²SCAN+rVV10 relaxation in our DFT code, with the learned potential PET-MAD choosing the steps, 15 runs (105 to 113 atoms): 39 to 143 s each on 16 vCPUs (AMD EPYC, Intel Xeon).", "r²SCAN+rVV10 single point in our DFT code, with a search for lower electronic states, 20 runs (105 to 113 atoms): 74 to 383 s each on 16 vCPUs (AMD EPYC, Intel Xeon, Intel Xeon 6975P-C).", "r²SCAN+rVV10 relaxation of a molecule in our DFT code, with the learned potential PET-MAD choosing the steps, 3 runs (2 to 7 atoms): 19 to 20 s each on 8 vCPUs (AMD EPYC, Intel Xeon).", "r²SCAN+rVV10 single point of a molecule in our DFT code, with a search for lower electronic states, 3 runs (2 to 7 atoms): 11 to 31 s each on 8 vCPUs (AMD EPYC).", "search for the step's paths with the learned potential PET-MAD and D3(BJ) (113 atoms): 7,134 s on 16 vCPUs (AMD EPYC).", "searches for saddles and their ends with a learned potential, and not DFT, 3 runs (113 atoms): 19 to 522 s each on one shared H100.", "turning groups about their bonds, with no energies: 3 s on 4 vCPUs (Intel Xeon).", "r²SCAN+rVV10 search for saddles and their ends in our DFT code, with the learned potential PET-MAD choosing the steps (113 atoms): 1,269 s on 16 vCPUs (AMD EPYC).", "rev-vdW-DF2 single point of a molecule in our DFT code, with a search for lower electronic states, 2 runs (2 to 3 atoms): 21 to 22 s each on 8 vCPUs (AMD EPYC, Intel Xeon).", "RPBE single point of a molecule in our DFT code, with a search for lower electronic states, 2 runs (2 to 3 atoms): 11 to 16 s each on 8 vCPUs (AMD EPYC, Intel Xeon).", "HSE06-D3(BJ) single point of a molecule in our DFT code, with a search for lower electronic states, 2 runs (2 to 3 atoms): 20 to 27 s each on 8 vCPUs (AMD EPYC, Intel Xeon).", "ωB97M-V single point of a molecule in our DFT code, with a search for lower electronic states, 2 runs (2 to 3 atoms): 49 to 78 s each on 8 vCPUs (AMD EPYC, Intel Xeon).", "rev-vdW-DF2 single point in our DFT code, with a search for lower electronic states (110 atoms): 70 s on 16 vCPUs (Intel Xeon).", "RPBE single point in our DFT code, with a search for lower electronic states (110 atoms): 32 s on 16 vCPUs (AMD EPYC 9R45).", "HSE06-D3(BJ) single point in our DFT code, with a search for lower electronic states (110 atoms): 251 s on 16 vCPUs (Intel Xeon).", "ωB97M-V single point in our DFT code, with a search for lower electronic states (110 atoms): 1,612 s on 16 vCPUs (Intel Xeon).", "rev-vdW-DF2 single points on 5 structures in our DFT code, with a search for lower electronic states (113 atoms): 396 s on 16 vCPUs (Intel Xeon).", "RPBE single points on 5 structures in our DFT code, with a search for lower electronic states (113 atoms): 574 s on 16 vCPUs (AMD EPYC).", "HSE06-D3(BJ) single points on 5 structures in our DFT code, with a search for lower electronic states (113 atoms): 1,381 s on 16 vCPUs (AMD EPYC).", "ωB97M-V single points on 5 structures in our DFT code, with a search for lower electronic states (113 atoms): 130 s on one H100.", "r²SCAN+rVV10 force constants by finite differences in our DFT code, 6 runs (110 to 113 atoms): 633 to 1,155 s each on 16 vCPUs (AMD EPYC, Intel Xeon).", "r²SCAN+rVV10 force constants by finite differences in our DFT code, 2 runs (2 to 3 atoms): 69 to 71 s each on 8 vCPUs (AMD EPYC, Intel Xeon)."]}